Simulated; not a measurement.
{"defect": "a vacancy of O", "passivant": "H and F", "place": "6.4 Å into the amorphous InGaZnO₄ from interface 1, amorphous InGaZnO₄ under amorphous Al₂O₃", "stack": "amorphous Al₂O₃ on amorphous InGaZnO₄", "series": ["the passivants of one O vacancy (at O75, a vacancy of O) in a stack of amorphous Al₂O₃ on amorphous InGaZnO₄, by the passivant", "H and F at the O vacancy of amorphous InGaZnO₄ in a stack of amorphous Al₂O₃ on amorphous InGaZnO₄, by its depth at interface 1, amorphous InGaZnO₄ under amorphous Al₂O₃"], "model": "The clean cell has 270 atoms and is 11.0 × 11.0 Å in the plane. It repeats 14 Å of amorphous InGaZnO₄ and 11 Å of amorphous Al₂O₃, with no vacuum. The periodic stack has 14 Å of amorphous InGaZnO₄ and 11 Å of amorphous Al₂O₃, with two abrupt interfaces and no hydrogen. Both glasses were melted and quenched together, with walls to keep their cations from mixing, on the learned potential NEP89, and then annealed on the learned potential PET-MAD, while a restraint kept the layers from polarising along the normal. This one was chosen from 8 that r²SCAN relaxed, by their energies, gaps, built-in fields and odd coordinations. r²SCAN aged it by keeping whichever of 630 local disturbances lowered it, and relaxed its atoms and its period at a fixed area. The disorder of so small a cell leaves a built-in field of about 0.4 V/nm in the amorphous InGaZnO₄, in r²SCAN. It is one model of many possible local structures.", "method": "Plane-wave PAW DFT in our DFT code, with waves that fade out about a cutoff of 510 eV and end at 561, the one k-point (¼, ¼, ¼) and 0.01 eV of Gaussian smearing. The meta-GGA r²SCAN and the screened hybrid HSE06 each relaxed all the atoms, at a fixed lattice. The learned potential PET-MAD, which knows no charge, relaxed 56 starts of the bare defect and 58 with the passivant, and proposed their forms. Rough neutral single points, and then the relaxed states' orbitals, suggested which charges could be stable with the Fermi level between about 0.0 and 2.9 eV on HSE06's scale below. No charge past ±4 was tried, nor past ±2 in a cell that differs from the clean one only by an O atom or an added H. r²SCAN relaxed the likeliest forms, and any that were built by rule, with the charge +2, +1 or 0 when bare and +2 or 0 with the passivant. In each charge that the bare defect or the passivated one held, it also relaxed any new form among the lowest two that another learned potential found from those forms and 32 or more distortions. For the bare and the passivated defect that search had two rounds, whose starts and forms are counted together, repeats included. The second had more and other distortions, and handed up to twice as many forms to r²SCAN. HSE06 relaxed the lowest of them, and further starts. Each charge's lowest state was then solved again with a free spin and a search for lower electronic states. A charge counts only if it stays at the defect, and its periodic images are removed by this study's own solution of Komsa and Pasquarello's model for layered dielectrics. The single points are only of the charges that HSE06 holds. So small a cell can't show a shallow level. A layer's band edges are calculated apart, in the same functional on a k-mesh, and lined up by the potential at its inner atoms. They are the bulk material's, and lack a thin layer's confinement, though a monolayer's are those of the lone sheet. A crystal's have r²SCAN's shift from spin–orbit coupling, which nothing else has, and a glass's lie in the tails of its bands. No energy has vibrations or temperature.", "known_errors": "Against 10 measured activation energies of H₂'s reaction with dangling bonds and of the H's loss, with zero-point terms, HSE06 was 0.35 eV off on average (16% of their size). That missed our marks, but beat predicting no change between like cases. The others' mean misses were: HISS 0.36 eV (17%), r²SCAN 0.39 eV (18%). At the Si and Ge of a channel, its barriers counted from H₂ in the gas were on average 0.33 eV too low (21%), and its energies to free an H atom 0.48 eV too high (18%). Some of the measured barriers count from H₂ dissolved in the oxide, which could move that first error by 0.1 eV (6%) either way. Those are all in Si, SiGe, SiC or SiO₂, and no other material's, passivant's or step's energy was checked. r²SCAN's anharmonic X–H stretches were on average 2.6% from 12 measured ones, some of them on free surfaces. That failed our check, as it did no better between like cases than predicting no change. Against 10 measured levels of dangling bonds at Si and SiC under SiO₂, HSE06 was 0.58 eV off on average (28% of the gap). That failed our check, as it did no better between like cases than predicting no change. On Si its +1/0 levels were on average 0.31 eV too low (28%), and its 0/−1 levels 0.13 eV too high (12%). On SiC those of a C adatom over a second-layer C, which may not be the measured centre, were 2.01 eV too high (62%). Against 46 measured levels of main-group defects in bulk crystals, placed in the middle of such stacks' channels, HSE06 gave a value for 43, and was 0.13 eV off on average (7% of the gap). That missed our marks, but beat predicting no change between like cases. Against 24 measured levels of transition metals placed likewise, HSE06 was 0.18 eV off on average (13% of the gap). That passed our check. Against 9 measured levels in insulators, which are less surely assigned, HSE06 gave a value for 7, and was 0.54 eV off on average (8% of the insulator's calculated gap), mostly too low. That missed our marks, but beat predicting no change between like cases. Against 36 measured valence offsets at insulators, HSE06 was 0.73 eV off on average (36% of their size), mostly too low. That missed our marks, but beat predicting no change between like cases. HSE06's isotropic hyperfine couplings were a median of 22% from 9 measured ones. That missed our marks, but beat predicting no change between like cases. This stack's HSE06 barrier for holes from amorphous InGaZnO₄ into amorphous Al₂O₃, as a mean over its interfaces, is 1.21 eV (127%) under one laboratory's measurement, and has the opposite sign, so which side's band edge is the higher is probably wrong here. A 4×4 k-mesh moved r²SCAN's formation energies of seven defects by up to 0.03 eV (about 1%) in a stack on Si that is 12 Å wide, and a Si vacancy's by 0.18 eV (about 5%) in one of 11 Å. The search for forms had one round unless the method says two, and it can miss a lower one, above all in a glass. After one round, a harder search put some charge over 0.1 eV lower in r²SCAN in 18 of 70 random defects, by 0.55 eV on average (19% of those formation energies) and up to 1.3. After two, a third round did so in 8 of 50 others, by 0.47 eV on average (23% of those formation energies) and up to 1.0. A state with fewer than two unpaired electrons had our DFT code's light search for lower electronic states, and its standard one lowered none of 180 such states. In 139 defects, VASP's r²SCAN levels on the same structures differed by 0.02 eV on average (0.8% of the first layer's HSE06 gap). In 73 cases drawn at random, a wider search from another seed found a passivated form over 0.1 eV lower in r²SCAN for 21, by up to 3.44 eV (74% of its binding energy). In 69 cases, VASP's r²SCAN binding energy on the same structures differed by 0.03 eV on average (0.5%).", "notes": ["Where a charge has rebonded, that goes into its binding and reaction energies too.", "In HSE06 the valence band of amorphous Al₂O₃ reaches into the gap of amorphous InGaZnO₄, to 0.45 eV, so a level or a Fermi level under that lies in that band.", "Bare: In HSE06's charge +2 every held start rebonded, so that the defect left the site at which it was made, or spread into the glass. A level to a charge that stayed includes that rearrangement, which needn't be undone when the carrier returns.", "Bare: No vacancy was annealed. An ionic glass can close up around an ionised one, so charge +2 may reach lower forms, which would raise its levels. In two bulk cells of amorphous IGZO, anneals gained 0.5 to 0.9 eV, though much of that may have been the glass's own ageing.", "Bare: A level within about 1 eV of an edge of amorphous InGaZnO₄ may be that of a carrier which the glass traps by itself, beside the defect.", "Bare: At a level outside the gap of amorphous InGaZnO₄, one of the two charges would in time give its carrier to those bands. It stays at the defect here, since this thin cell's gap is wider or its own atoms hold it.", "With the passivant: Other charges were tried only in r²SCAN, which gave none that HSE06 took up. This cell can't show a shallow level."], "conventions": "Edges, levels and orbitals count from each functional's own valence edge of amorphous InGaZnO₄, where that layer comes nearest to the bare defect. A built-in field makes that edge vary with depth, which moves any energy that changes the charge. A binding energy is what it takes to remove the passivant, and a reaction energy is negative where passivation gives energy off. An energy at an edge or at mid-gap has the Fermi level there in amorphous InGaZnO₄, and each defect in its lowest held charge. Atoms keep their numbers in the clean stack, added ones follow those, and z runs across the layers. Each near atom is at its periodic image nearest the defect, so a bond may cross the cell's edge. An IAO charge is an atom's charge in our DFT code's intrinsic atomic orbitals.", "band_edges_eV": {"HSE06": {"amorphous InGaZnO₄": {"valence": 0.0, "conduction": 2.62}, "amorphous Al₂O₃": {"valence": 0.45, "conduction": 5.89}}, "HISS": {"amorphous InGaZnO₄": {"valence": 0.0, "conduction": 3.55}, "amorphous Al₂O₃": {"valence": 0.39, "conduction": 6.9}}, "TASK": {"amorphous InGaZnO₄": {"valence": 0.0, "conduction": 2.47}, "amorphous Al₂O₃": {"valence": 0.36, "conduction": 6.48}}, "r²SCAN": {"amorphous InGaZnO₄": {"valence": 0.0, "conduction": 1.51}, "amorphous Al₂O₃": {"valence": 0.43, "conduction": 4.8}}}, "binding_energy_eV": {"against a free H atom and a free F atom": {"with both in charge +2": {"HSE06": 6.75, "HISS": 7.04, "r²SCAN": 7.02}, "at the valence edge": {"HSE06": 6.75, "HISS": 7.04, "r²SCAN": 7.02}, "at mid-gap": {"HSE06": 6.75, "HISS": 7.04, "r²SCAN": 7.02}, "at the conduction edge": {"HSE06": 6.75, "HISS": 7.03, "r²SCAN": 7.02}}}, "reaction_energy_at_mid-gap_eV": {"exchanging atoms with H₂ molecules and F₂ molecules": {"HSE06": -3.71, "HISS": -4.13, "r²SCAN": -3.83}, "from HF": {"HSE06": -0.8, "HISS": -1.08, "r²SCAN": -1.01}}, "effect on the gap of amorphous InGaZnO₄": {"bare, it has the charge +2 across the gap, as a fixed charge or an ionised donor; with the passivant, it has the charge +2 across the gap, as a fixed charge or an ionised donor": ["HSE06", "r²SCAN"], "bare, it has a deep level in the gap, with a charge that has rebonded; with the passivant, it has the charge +2 across the gap, as a fixed charge or an ionised donor": ["HISS"]}, "lowest_held_charges_as_the_Fermi_level_rises_through_that_gap": {"bare": {"HSE06": ["+2"], "HISS": ["+2", "0"], "TASK": ["+2", "0"], "r²SCAN": ["+2"]}, "passivated": {"HSE06": ["+2"], "HISS": ["+2"], "r²SCAN": ["+2"]}}, "charge_transition_levels_eV": {"bare": {"+2/+1, which are never the lowest together in HSE06": {"HSE06": 3.53, "HISS": 4.22, "TASK": 3.26}, "+2/0": {"HSE06": 2.97, "HISS": 3.55, "TASK": 2.47, "r²SCAN": 2.11}, "+1/0, which are never the lowest together in HSE06": {"HSE06": 2.41, "HISS": 2.87, "TASK": 1.68}}, "passivated": "No deep level was found."}, "agreement_of_the_functionals": {"spread_of_the_binding_energy_at_mid-gap": "0.29 eV, or 4% of HSE06's binding energy", "all_give_the_reaction_with_the_elements_one_sign": true, "all_give_one_effect_on_the_gap": false}, "bare_at_mid-gap_in_HSE06": [{"charge": "+2", "net_spin_moment_mu_B": 0, "atoms": [{"atom": "Zn56", "bonds_angstrom": {"O206": 1.944, "O241": 1.951, "O237": 2.002, "O224": 2.165}, "bond_angles_degrees": [81.6, 99.6, 107.1, 112.0, 125.4, 130.4], "iao_charge": 1.5, "iao_charge_in_the_clean_stack": 1.51}, {"atom": "Zn50", "bonds_angstrom": {"O195": 1.934, "O258": 1.966, "O224": 1.994, "O243": 2.086}, "bond_angles_degrees": [93.5, 104.7, 105.4, 107.3, 120.1, 121.7], "iao_charge": 1.51, "iao_charge_in_the_clean_stack": 1.53}, {"atom": "In33", "bonds_angstrom": {"O247": 2.066, "O237": 2.086, "O243": 2.114, "O67": 2.252}, "bond_angles_degrees": [83.6, 84.0, 101.0, 101.2, 125.3, 133.4], "iao_charge": 1.1, "iao_charge_in_the_clean_stack": 1.1}, {"atom": "In36", "bonds_angstrom": {"O245": 2.058, "O206": 2.068, "O261": 2.172, "O242": 2.223, "O70": 2.331, "O243": 2.45}, "iao_charge": 1.18, "iao_charge_in_the_clean_stack": 1.18}, {"atom": "Ga17", "bonds_angstrom": {"O64": 1.859, "O95": 1.879, "O131": 1.896, "O243": 1.968}, "bond_angles_degrees": [91.2, 94.1, 101.1, 103.8, 115.0, 151.4], "iao_charge": 1.09, "iao_charge_in_the_clean_stack": 1.06}, {"atom": "O238", "bonds_angstrom": {"Ga19": 1.863, "Ga16": 1.903, "Zn58": 1.996}, "bond_angles_degrees": [99.4, 103.8, 115.4], "iao_charge": -0.89, "iao_charge_in_the_clean_stack": -0.86}, {"atom": "In22", "bonds_angstrom": {"O231": 2.054, "O203": 2.069, "O65": 2.124, "O77": 2.169, "O64": 2.186}, "iao_charge": 1.24, "iao_charge_in_the_clean_stack": 1.23}, {"atom": "O131", "bonds_angstrom": {"Ga19": 1.858, "Ga17": 1.896, "Zn45": 1.92}, "bond_angles_degrees": [101.3, 112.0, 139.9], "iao_charge": -0.95, "iao_charge_in_the_clean_stack": -0.95}], "distances_across_the_defect_angstrom": {"Zn56–In36": 3.19, "Zn56–Zn50": 3.28, "Zn56–In33": 3.34, "In33–In36": 3.42, "Zn50–In33": 3.43, "Zn50–In36": 3.93}, "new_bonds_angstrom": {"Ga4–O247": 2.12, "In36–O243": 2.45, "Zn56–O224": 2.17, "Zn58–O257": 1.99, "Al146–O213": 2.23}, "broken_bonds_angstrom": {"Ga17–O238": 2.36, "In22–O131": 3.23, "In31–O206": 2.72, "In35–O65": 2.93, "In40–O103": 2.79, "Zn58–O243": 4.52, "Zn60–O68": 2.82}, "largest_move_of_a_host_atom_angstrom": {"within 5 Å": 1.5, "beyond": 1.05}, "included_correction_for_periodic_images_eV": 0.16}], "passivated_in_HSE06": [{"charge": "+2", "net_spin_moment_mu_B": 0, "atoms": [{"atom": "H271", "bonds_angstrom": {"O224": 0.973}, "iao_charge": 0.37}, {"atom": "F272", "bonds_angstrom": {"Zn56": 2.086, "In36": 2.145}, "bond_angles_degrees": [98.0], "iao_charge": -0.61}, {"atom": "Zn56", "bonds_angstrom": {"O206": 1.925, "O237": 1.941, "O241": 2.0, "F272": 2.086}, "bond_angles_degrees": [81.5, 87.5, 102.1, 106.3, 118.8, 134.8], "iao_charge": 1.52, "iao_charge_in_the_clean_stack": 1.51}, {"atom": "Zn50", "bonds_angstrom": {"O195": 1.9, "O258": 1.931, "O243": 1.974, "O224": 2.268}, "bond_angles_degrees": [82.8, 106.0, 109.2, 111.6, 116.1, 129.5], "iao_charge": 1.52, "iao_charge_in_the_clean_stack": 1.53}, {"atom": "In33", "bonds_angstrom": {"O247": 2.072, "O243": 2.099, "O237": 2.141, "O67": 2.213, "O242": 2.363}, "iao_charge": 1.12, "iao_charge_in_the_clean_stack": 1.1}, {"atom": "In36", "bonds_angstrom": {"O245": 2.12, "F272": 2.145, "O206": 2.15, "O242": 2.155, "O261": 2.16, "O70": 2.245}, "iao_charge": 1.23, "iao_charge_in_the_clean_stack": 1.18}, {"atom": "In30", "bonds_angstrom": {"O78": 2.008, "O218": 2.057, "O140": 2.068, "O206": 2.071}, "bond_angles_degrees": [93.7, 98.0, 104.7, 107.3, 114.0, 137.7], "iao_charge": 1.18, "iao_charge_in_the_clean_stack": 1.18}, {"atom": "O242", "bonds_angstrom": {"Zn57": 2.016, "In36": 2.155, "In37": 2.319, "In33": 2.363}, "bond_angles_degrees": [81.9, 94.8, 95.3, 100.8, 147.0, 154.4], "iao_charge": -0.94, "iao_charge_in_the_clean_stack": -0.94}], "distances_across_the_defect_angstrom": {"Zn56–In36": 3.19, "Zn50–In33": 3.3, "Zn56–In33": 3.35, "In33–In36": 3.48, "Zn50–In36": 4.25, "Zn56–Zn50": 4.27}, "new_bonds_angstrom": {"In33–O242": 2.36, "In36–F272": 2.15, "Zn56–F272": 2.09, "Zn58–O257": 2.03, "O224–H271": 0.97}, "broken_bonds_angstrom": {"In30–O242": 3.07, "Zn58–O243": 3.49}, "largest_move_of_a_host_atom_angstrom": {"within 5 Å": 0.58, "beyond": 0.93}, "included_correction_for_periodic_images_eV": 0.18, "near_atoms_angstrom": {"F272": [0.29, -0.32, -0.02], "H271": [-0.61, 0.73, 0.71], "O224": [-1.4, 1.29, 0.72], "Zn56": [1.99, 0.67, 0.67], "Zn50": [-1.75, 0.52, -1.39], "In36": [1.06, -2.32, 0.06], "O243": [-0.67, -0.74, -2.46], "O237": [2.23, 1.32, -1.15], "In33": [1.3, -0.01, -2.54], "O206": [2.52, -1.13, 1.08], "O241": [1.2, 2.18, 1.71], "O245": [-0.98, -2.92, 0.09], "Ga6": [-2.58, 0.42, 1.99], "O258": [-3.25, -0.37, -0.55], "Ga13": [-2.68, -2.12, 0.0], "O85": [-2.53, -1.42, 1.82], "O242": [2.21, -2.04, -1.74], "In38": [-0.82, 3.39, 1.18], "Zn59": [0.46, 1.44, 3.51], "O195": [-2.16, 2.04, -2.44], "O266": [-1.66, 1.14, 3.48], "O67": [0.72, 1.91, -3.47], "O70": [1.03, -3.34, 2.06], "Ga17": [-1.35, -2.38, -3.02], "O261": [1.38, -4.41, -0.4], "In30": [4.35, -1.89, 0.45], "O247": [2.32, -0.29, -4.32], "Zn57": [3.91, -1.9, -2.81], "In37": [2.55, -4.31, -2.13], "O218": [3.92, -3.8, 1.09], "O78": [-5.29, -0.94, 1.58], "O140": [5.26, -2.38, -1.34]}}], "hydrogen's_vibrations_in_r²SCAN": {"charge": "+2", "stretches_with_only_that_bond's_atoms_moving_per_cm": [{"bond": "O224–H271", "length_angstrom": 0.973, "with_H": {"harmonic": 3578, "anharmonic_fundamental": 3360}, "with_D": {"harmonic": 2605, "anharmonic_fundamental": 2489}}]}, "higher_forms_with_the_passivant": {"charge +2": {"r²SCAN": [{"eV_higher": 0.06, "net_spin_moment_mu_B": 0, "new_bonds_angstrom": {"Ga4–O247": 2.17, "In24–O110": 2.41, "In24–O231": 2.34, "In30–O129": 2.5, "In33–O242": 2.28, "In36–F272": 2.13, "Zn53–O74": 2.02, "Zn56–O90": 1.95, "Zn56–F272": 2.08, "Zn58–O257": 1.97, "Zn60–O126": 2.04, "O241–H271": 0.99}, "broken_bonds_angstrom": {"Ga17–O238": 2.61, "In22–O131": 3.24, "In24–O248": 3.65, "In30–O242": 3.72, "In31–O206": 2.86, "In35–O65": 2.72, "Zn41–O90": 3.3, "Zn53–O129": 2.78, "Zn56–O241": 3.09, "Zn57–O100": 2.61, "Zn58–O243": 4.41, "Zn60–O68": 3.11, "Zn60–O129": 2.8}}, {"eV_higher": 0.09, "net_spin_moment_mu_B": 0, "new_bonds_angstrom": {"In33–O242": 2.3, "In33–F272": 2.28, "In36–F272": 2.22, "Zn56–F272": 2.15, "Zn58–O257": 1.98, "O243–H271": 0.98}, "broken_bonds_angstrom": {"In30–O242": 2.94, "Zn50–O243": 2.69, "Zn58–O243": 3.24}}]}}, "charges_tried_and_not_held_with_the_passivant": {"r²SCAN": {"0": "an electron lay in the stack's own empty states, wholly or in part"}}, "run_times": ["r²SCAN relaxation in our DFT code, 29 runs (269 to 271 atoms): 71 to 453 s each on 16 vCPUs (AMD EPYC, Intel Xeon).", "search of the defect's forms with the learned potential PET-MAD, 4 runs (269 to 271 atoms): 196 to 396 s each on 16 vCPUs (AMD EPYC, Intel Xeon).", "r²SCAN single point with a search for lower states in our DFT code, 4 runs (269 to 271 atoms): 135 to 241 s each on 16 vCPUs (AMD EPYC).", "r²SCAN rough single points on the proposed forms in our DFT code, 12 runs (269 to 271 atoms): 58 to 213 s each on 16 vCPUs (AMD EPYC, Intel Xeon, Intel Xeon 6975P-C).", "relaxations with a learned potential, and not DFT, 6 runs (269 to 271 atoms): 8 to 20 s each on one shared H100.", "HSE06 relaxation in our DFT code, 6 runs (269 to 270 atoms): 17 to 37 s each on one H200.", "HSE06 single point with a search for lower states in our DFT code, 2 runs (269 to 270 atoms): 35 to 36 s each on one H200.", "HSE06 single point with a search for lower states in our DFT code, 2 runs (269 atoms): 37 to 42 s each on one H100.", "HISS single point with a search for lower states in our DFT code, 2 runs (269 to 270 atoms): 63 to 70 s each on one H100.", "HISS single point with a search for lower states in our DFT code, 2 runs (269 atoms): 69 to 96 s each on one H200.", "TASK single point with a search for lower states in our DFT code, 4 runs (269 to 270 atoms): 129 to 299 s each on 16 vCPUs (AMD EPYC).", "HSE06 relaxation in our DFT code (271 atoms): 808 s on 16 vCPUs (Intel Xeon).", "HSE06 single point with a search for lower states in our DFT code (271 atoms): 643 s on 32 vCPUs (AMD EPYC).", "HISS single point with a search for lower states in our DFT code (271 atoms): 638 s on 32 vCPUs (AMD EPYC).", "r²SCAN displacements of hydrogen in our DFT code (271 atoms): 260 s on 16 vCPUs (AMD EPYC)."]}